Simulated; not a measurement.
{"formula": "HgRu(SO4)2", "space_group": "P-1", "property": "refractive index and optical absorption", "method": {"name": "r²SCAN by independent particles, moved to HSE06's gap, without excitons, local fields, phonons or spin–orbit coupling", "program": "dft", "known_error": "We have no test on magnets, and in our tests on 54 other crystals with direct gaps over 1.2 eV, it missed the refractive index measured below the gap by 3% on average."}, "notes": ["Spin–orbit coupling, which is left out, may change the gap and this spectrum.", "The onsets share the error of HSE06's gap. In our one test on a magnet of a 4d or 5d metal HSE06's gap was about 2 eV wider than the measured one, and in 44 magnetic insulators of 3d metals it missed by 0.7 eV on average.", "The remaining notes are on the crystal's structure and ground state.", "The magnetic orders were compared without spin–orbit coupling, which is strong on Ru, and can change which is lowest.", "r²SCAN can choose the wrong magnetic order, or give one to a crystal that really has none."], "caution": "Some of these results are doubtful; see the notes after them.", "values": {"refractive_index_at_long_wavelengths": 2.29, "electronic_permittivity": 5.35, "refractive_index_at_589_nm": 1.3, "refractive_index_at_589_nm_by_polarisation": {"at 12° from c": 0.94, "at 42° from a": 1.21, "at 18° from b": 1.77}, "birefringence_at_long_wavelengths": 0.705, "birefringence_at_589_nm": 0.838, "abbe_number": null, "onset_of_direct_absorption_at_1_per_μm_eV": 1.49, "onset_above_band_gap_eV": 0.17, "onset_of_direct_absorption_at_10_per_μm_eV": 1.52, "direct_absorption_at_589_nm_per_μm": 24, "efficiency_of_an_ideal_solar_cell_0.5_μm_thick_by_direct_absorption_percent": 26.7}, "structure": {"cell": {"a": 4.765, "b": 4.823, "c": 8.029, "alpha": 84.32, "beta": 85.13, "gamma": 64.89}, "sites": [["Hg", "1a", 0, 0, 0], ["Ru", "1b", 0, 0, 0.5], ["S", "2i", 0.3768, 0.3777, 0.3029], ["O", "2i", 0.2416, 0.2591, 0.4506], ["O", "2i", 0.2704, 0.7897, 0.6932], ["O", "2i", 0.2879, 0.3423, 0.1422], ["O", "2i", 0.2961, 0.7078, 0.3263]], "relaxed_in": "r²SCAN", "starting_structure": "a calculated one from the Alexandria database"}, "ground_state": {"method": "r²SCAN", "program": "dft", "energy_above_hull_meV_per_atom": 74, "magnetic_order": "antiferromagnetic"}, "notes_on_the_results": {"notes": ["Every transition is moved up by 1.00 eV, which makes the least direct gap 1.49 eV, as in HSE06. The band gap in HSE06 is 1.32 eV, and without phonons nothing is absorbed between the two.", "The transition across r²SCAN's least direct gap is weak: its Kane energy 2|p|²/m is 0.15 eV, as a mean over polarisations. No transition at that point up to 3.0 eV higher has a mean Kane energy of 1 eV. But absorption is strong just above that gap, so the transition across the least direct gap doesn't describe the edge.", "The polarisations' onsets lie close together: their spread, from where one reaches 1 per μm to where all do, is 0.03 eV.", "Up to 8 eV, the mean ε₂, smoothed by 0.1 eV, has peaks of 9.9 at 1.6 eV, 1.9 at 4.2 eV, 3.2 at 6.1 eV and 3.1 at 7.7 eV.", "Light of 589 nm lies above the direct gap, so the index there is the real part of a complex one, which we haven't tested and which can change fast with the wavelength. The mean index doesn't rise from 656 nm to 486, where it is 1.77 and 1.48, so it has no Abbe number.", "The mean indices, the absorption, its onsets and the efficiency are from n and k averaged over the three principal polarisations, whose permittivities are the eigenvalues of the complex tensor. The electronic permittivity is the mean of those eigenvalues in the static limit, and so needn't be the mean index squared. At 589 nm the three polarisations have indices of 0.97, 1.21 and 1.72, and coefficients 4πk/λ of 44, 22 and 6.8 per μm. The principal polarisations aren't all linear here, so their indices differ from those of linear ones, which give the birefringence. Where the polarisations differ much, a real film or powder can be far from their mean, depending on its grains' size and orientation. Strong transitions at lower photon energies push at least one polarisation's ε₁ near or below zero there. Local fields and those transitions' lifetimes would move and weaken that resonance, so the values at this wavelength are only rough.", "Sunlight (AM1.5G) offers 35.5 mA/cm² above the band gap of 1.32 eV, of which a film 500 nm thick on a mirror, with no reflection at its front, absorbs 28.7 by direct transitions. With only the radiative loss of a perfect absorber with that gap, a film's efficiency would be 26.7%. That is as uncertain as the absorption near the edge.", "The shift exceeds the gap that it corrects, so the strength of the absorption near the edge is uncertain. Where that absorption is strong, the index is uncertain too, even at long wavelengths. In a magnet one shift for all transitions is crude, and those within an ion's own shell, which colour many such crystals, are missing. If p, d or f levels of Hg form a band edge, spin–orbit coupling mixes them, which can brighten a weak or forbidden transition, though not one that parity forbids.", "HSE06 can hold up moments and open a false gap in a compound of a 4d or 5d metal that is really a metal, as many ruthenates and molybdates are.", "The remaining notes are on the crystal's structure and ground state.", "The crystal's relaxation began in space group C2/m with 12 atoms in the primitive cell, and didn't keep that symmetry.", "Against the structure on which the magnetic orders were first compared, the lowest one's relaxation strains the crystal by up to 4.0% and shifts atoms by up to 0.29 Å.", "Without a U, the gap in r²SCAN of a compound with moments on an open d shell can be several times too narrow."]}, "run_times": {"this_property": ["HSE06 single point with band energies (24 atoms, 30 k-points, bands at 8 k-points, spin-polarised): 94 s on 16 vCPUs (Intel Xeon).", "r²SCAN single point with independent-particle optics (24 atoms, 120 k-points, 60-point k-mesh for the optics, 178 bands, k·p interpolation between the k-points, spin-polarised): 4.2 min on 16 vCPUs (Intel Xeon).", "r²SCAN single point with independent-particle optics (24 atoms, 120 k-points, 1 k-point for the optics, 38 empty bands, spin-polarised): 2.2 min on 16 vCPUs (Intel Xeon).", "Together these used 2.1 vCPU-hours."]}}